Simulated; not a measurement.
{"formula": "ScPuBr4", "space_group": "P-1", "property": "a calculation that gave no result", "of": {"calculation": "a fit to the energies of spin orders", "settings": {"transition": "Néel"}}, "method": {"name": "a fit to the energies of spin orders, for the crystal as relaxed in r²SCAN+rVV10", "program": "The DFT code for the ground state"}, "notes": ["The remaining notes are on the crystal's structure and ground state.", "A partly filled 5f shell has several states in r²SCAN, and a calculation can end in one that is up to 0.1 eV per atom above the lowest, with another gap and another ranking of the magnetic orders. An order of the 5f electrons can distort a crystal far more here than it really does: in our tests it strained a cubic one by 3.5%.", "r²SCAN puts the filled 5f levels of plutonium too high and the empty ones too low, so the real gap may be much wider than r²SCAN's, as it was by 1.5 to 2 eV in our tests of three dioxides.", "The ground state's two gaps alone don't show whether spin–orbit coupling has inverted the bands.", "r²SCAN+rVV10 can choose the wrong magnetic order, or give one to a crystal that really has none."], "caution": "The crystal's structure or ground state is in some doubt; see the notes after the results.", "structure": {"cell": {"a": 6.791, "b": 7.611, "c": 8.017, "alpha": 75.09, "beta": 88.18, "gamma": 64.02}, "sites": [["Sc", "2i", 0.4471, 0.9961, 0.2603], ["Pu", "1a", 0, 0, 0], ["Pu", "1b", 0, 0, 0.5], ["Br", "2i", 0.0201, 0.2851, 0.1779], ["Br", "2i", 0.0882, 0.2477, 0.688], ["Br", "2i", 0.4803, 0.7564, 0.0471], ["Br", "2i", 0.484, 0.7434, 0.5808]], "relaxed_in": "r²SCAN+rVV10", "starting_structure": "a calculated one from the Alexandria database"}, "ground_state": {"method": "r²SCAN+rVV10", "program": "dft", "energy_above_hull_meV_per_atom": 52, "magnetic_order": "antiferromagnetic", "kind_of_order_is_decided_in_this_method": false}, "notes_on_the_results": {"notes": ["The calculation in r²SCAN+rVV10 gave no ordering temperature. The couplings were to be fitted to the energies of collinear orders. 13 runs were made, in cells of up to 48 atoms, of which 10 are left out, for moments that changed their sizes or directions. The k-meshes have 18 to 32 points. That leaves too few to fix the couplings, so there are no values. Spins that turn over or change size with their order don't follow a Heisenberg model.", "The remaining notes are on the crystal's structure and ground state.", "The crystal's relaxation began in space group C2/m with 6 atoms in the primitive cell, and didn't keep that symmetry.", "The ground state's moments on plutonium are the spins alone, without the orbital moments that spin–orbit coupling brings. The real moments on plutonium, and their order, may be quite different, or they may vanish.", "Against the structure on which the magnetic orders were first compared, the lowest one's relaxation strains the crystal by up to 3.9% and shifts atoms by up to 0.38 Å."]}, "run_times": {"this_calculation": ["r²SCAN+rVV10 single point, 12 runs (spin-polarised): from 2.5 min (24 atoms, 32 k-points) to 51 min (48 atoms, 18 k-points) on 16 vCPUs, summing to 3.7 h.", "r²SCAN+rVV10 single point (48 atoms, 18 k-points, spin-polarised): 30 min on 32 vCPUs (Intel Xeon).", "Together these used 75 vCPU-hours."]}}